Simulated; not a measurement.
{"formula": "Y6PtSe5", "space_group": "C2/m", "property": "surface energy and work function", "of": {"face": "(1 3 1)", "termination": "Y6PtSe5, with Y6PtSe5 at 2.90 Å beneath it as cut"}, "method": {"name": "r²SCAN on a slab", "program": "dft", "known_error": "In our r²SCAN tests, work functions were 0.2 eV too low on average and up to 0.7 (37 faces of 16 crystals), and five elements' mean surface energies within 21% of measurement; compounds' are untested."}, "notes": ["The surface stress is rough: in our test on one face of a metal, it went from 0.8 to 1.9 N/m with the mesh and the thickness.", "The cut breaks 9.9 Y–Se (2.91 to 2.98 Å) and 2.0 Y–Pt (2.76 Å) bonds per nm², for the two new faces together.", "The slab is bare and stoichiometric. A learned potential (PET-OMat) chose its cut and starting positions, from which r²SCAN relaxed it. A reconstruction may have been missed, and no other thickness was tried.", "The values leave out spin–orbit coupling."], "values": {"surface_energy_J_per_m2": 0.74, "work_function_eV": 2.88, "tensile_surface_stress_averaged_over_directions_N_per_m": 1.6, "outer_atoms_move_out_from_slab_middle_A": {"Y": {"least": -0.37, "greatest": -0.1}, "Se": {"least": 0.04, "greatest": 0.2}, "Pt": -0.08}}, "structure": {"cell": {"a": 7.13, "b": 12.326, "c": 7.107, "beta": 109.58}, "sites": [["Y", "4i", 0.2369, 0, 0.7583], ["Y", "8j", 0.2368, 0.1586, 0.2378], ["Pt", "2a", 0, 0, 0], ["Se", "2d", 0, 0.5, 0.5], ["Se", "4g", 0, 0.3343, 0], ["Se", "4h", 0, 0.1751, 0.5]], "relaxed_in": "r²SCAN", "starting_structure": "a calculated one from the Alexandria database", "slab": {"atoms": 48, "thickness_A": 11.6, "surface_cell": {"a": 9.18, "b": 11.63, "gamma": 71.7}}}, "ground_state": {"method": "r²SCAN", "program": "dft", "energy_above_hull_meV_per_atom": 0, "magnetic_order": "none"}, "run_times": {"this_property": ["The learned potential PET-OMat, first guess at the structure, which DFT may not use (12 atoms): 8 s on 4 vCPUs (Intel Xeon).", "The learned potential PET-OMat, screening and relaxations of candidate slabs, 3 runs (at most 112 atoms): from 26 s (1 face) to 3.3 min (17 faces) on 16 vCPUs (AMD EPYC), summing to 4.3 min.", "r²SCAN relaxation in a fixed cell, 3 runs (cell with vacuum, 5 steps): from 37 s (24 atoms, 36 k-points) to 79 s (48 atoms, 16 k-points) on 16 vCPUs (AMD EPYC), summing to 2.8 min.", "r²SCAN single point, 6 runs: from 34 s (24 atoms, 64 k-points, cell with vacuum) to 2.7 min (48 atoms, 35 k-points, cell with vacuum) on 16 vCPUs, summing to 7.8 min.", "Together these used 4.0 vCPU-hours.", "These runs were for 3 cuts of its faces together."]}}